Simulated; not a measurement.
{"formula": "Cs2ThTe3", "space_group": "C2/m", "property": "effective masses", "method": {"name": "r²SCAN+rVV10 without spin–orbit coupling or phonons, as the bare bands' conductivity masses, averaged over each edge's carriers at 300 K", "program": "The DFT code and BoltzTraP2 26.3.1", "known_error": "We have no test on the bands of thorium, whose masses depend strongly on the functional."}, "notes": ["A carrier's mass is the harmonic mean over directions.", "The distance to the next band is the least at one k-point, among the states within 0.1 eV of the edge.", "In reality an actinide's 5f bands are much changed by spin–orbit coupling and by correlation, which are left out, so the figures for any edge that is made of them are only a rough guide.", "Coordinates of k are in the reciprocal axes of the conventional cell.", "The remaining notes are on the crystal's structure and ground state.", "The gap in r²SCAN+rVV10 is typically 20 to 30% too narrow, by our tests.", "With spin–orbit coupling a gap in r²SCAN+rVV10 is usually too narrow, so it needn't be nearer the real one than the gap without."], "values": {"electron_mass_mₑ": 1.2, "electron_masses_by_direction_mₑ": {"at 4° from the normal to the bc plane": 1.0, "along b": 1.2, "at 4° from c": 1.5}, "electron_density_of_states_mass_mₑ": 2.3, "effective_density_of_conduction_states_at_300_K_per_cm3": 8.5e+19, "conduction_bottom_at": "zone-boundary point k = (0, 1, 0)", "distance_to_the_next_conduction_band_eV": 0.03, "hole_mass_mₑ": 2.0, "hole_masses_by_direction_mₑ": {"at 15° from [10−1]": 1.3, "along b": 2.2, "at 10° from [101]": 4.2}, "hole_density_of_states_mass_mₑ": 2.4, "effective_density_of_valence_states_at_300_K_per_cm3": 9.4e+19, "valence_top_at": "Γ", "distance_to_the_next_valence_band_eV": 0.06}, "structure": {"cell": {"a": 8.427, "b": 14.518, "c": 9.257, "beta": 107.7}, "sites": [["Cs", "2a", 0, 0, 0], ["Cs", "2d", 0, 0.5, 0.5], ["Cs", "4g", 0, 0.3529, 0], ["Th", "4h", 0, 0.1687, 0.5], ["Te", "4i", 0.1848, 0, 0.6958], ["Te", "8j", 0.2379, 0.1919, 0.2944]], "relaxed_in": "r²SCAN+rVV10", "starting_structure": "a calculated one, made by putting other elements into a structure from the Materials Project or the Crystallography Open Database and relaxing it with the learned potential PET-OMat"}, "ground_state": {"method": "r²SCAN+rVV10", "program": "dft", "energy_above_hull_meV_per_atom": 0, "magnetic_order": "none"}, "run_times": {"this_property": ["r²SCAN+rVV10 single point with band energies, 6 runs (12 atoms, 3×3×3 k-mesh): from 9 s (bands at 18 k-points) to 71 s (bands at 320 k-points) on 16 vCPUs (Intel Xeon), summing to 3.9 min.", "BoltzTraP2, band interpolation and Boltzmann transport (12 atoms, 10 bands, 510 irreducible k-points): 24 s on 4 vCPUs (AMD EPYC).", "Together these used 65 vCPU-minutes."]}}